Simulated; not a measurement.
{"formula": "Ni5CuGe3", "space_group": "P6_3/mcm", "property": "Bader charges", "method": {"name": "r²SCAN, with Bader's analysis of the density", "program": "our DFT code", "known_error": "In our tests on over 100 crystals, our DFT code's and VASP's mean charges of an element differed by 0.01 e in the median, and by about 0.3 e at most, in perchlorates, where our DFT code's match a calculation with all the electrons."}, "notes": ["Sites are numbered by element in the order of the structure's list, and are given only where an element's atoms differ by 0.05 e or more.", "A Bader charge is not an oxidation state: in a salt it's usually smaller, and in an alloy it also counts how the atoms share the space.", "Our own script averages the atoms' charges, and gives any maximum of the density on a bond between two like atoms of a non-metal or metalloid to those atoms.", "Electrons between the atoms, as in an electride, count as an atom's unless the density has a maximum there."], "structure": {"cell": {"a": 6.947, "c": 5.032}, "sites": [["Ni", "4d", "1/3", "2/3", 0], ["Ni", "6g", 0.3102, 0, 0.25], ["Cu", "2b", 0, 0, 0], ["Ge", "6g", 0.6423, 0, 0.25]], "relaxed_in": "r²SCAN", "starting_structure": "a calculated one from the Alexandria database"}, "values": {"mean_charges_e": {"Ni": -0.09, "Cu": 0.1, "Ge": 0.12}, "charges_of_unlike_sites_e": {"Ni1": 0.02, "Ni2": -0.17}, "mean_basin_volumes_Å3": {"Ni": 11.0, "Cu": 10.7, "Ge": 13.2}}, "ground_state": {"method": "r²SCAN", "program": "our DFT code", "energy_above_hull_meV_per_atom": 42, "magnetic_order": "none"}, "run_times": {"this_property": ["Our DFT code, r²SCAN single point with Bader charges (18 atoms, 490 k-points): 1.7 min on 4 vCPUs (Intel Xeon)."]}}